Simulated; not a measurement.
{"formula": "C4H3N3", "space_group": "Pc", "property": "electric field gradients and quadrupole couplings", "method": {"name": "r²SCAN+rVV10", "program": "dft", "known_error": "In our tests on 74 crystals, 83 quadrupole couplings of various elements lay typically 10% from the measured ones, and within 25% four times in five, though small ones can be far off."}, "notes": ["The gradients are for atoms at rest. Vzz is the tensor's principal value of largest size. A coupling is the size of eQVzz/h, for the isotope's tabulated quadrupole moment Q (Stone, IAEA, INDC(NDS)-0833, 2021). A site's number counts its element's sites in the structure's order.", "Our tests had no ²H, and no ¹⁴N in a molecule. Where water or a CH₃, NH₃ or NH₄ group turns, a measured coupling is an average, and can be far smaller.", "The remaining notes are on the crystal's structure and ground state.", "In a crystal of molecules, the gap in r²SCAN+rVV10 was typically 35 to 45% narrower than by G₀W₀ in our tests."], "caution": "Some of these results are doubtful; see the notes after them.", "values": {"sites": {"C1": {"Vzz_1e21_V_per_m2": -2.21, "asymmetry": 0.05}, "C2": {"Vzz_1e21_V_per_m2": -2.39, "asymmetry": 0.21}, "C3": {"Vzz_1e21_V_per_m2": 1.27, "asymmetry": 0.07}, "C4": {"Vzz_1e21_V_per_m2": -3.68, "asymmetry": 0.01}, "H1": {"Vzz_1e21_V_per_m2": 2.77, "asymmetry": 0.1, "isotope": "2H", "quadrupole_coupling_size_MHz": 0.192, "highest_NQR_line_MHz": 0.149}, "H2": {"Vzz_1e21_V_per_m2": 2.83, "asymmetry": 0.09, "isotope": "2H", "quadrupole_coupling_size_MHz": 0.195, "highest_NQR_line_MHz": 0.151}, "H3": {"Vzz_1e21_V_per_m2": 2.93, "asymmetry": 0.07, "isotope": "2H", "quadrupole_coupling_size_MHz": 0.203, "highest_NQR_line_MHz": 0.156}, "N1": {"Vzz_1e21_V_per_m2": -3.01, "asymmetry": 0.93, "Vzz_axis": "at 90° to the line to its nearest atom, an H", "isotope": "14N", "quadrupole_coupling_size_MHz": 1.49, "highest_NQR_line_MHz": 1.46}, "N2": {"Vzz_1e21_V_per_m2": -7.55, "asymmetry": 0.21, "Vzz_axis": "at 47° to its shortest bond (to C)", "isotope": "14N", "quadrupole_coupling_size_MHz": 3.73, "highest_NQR_line_MHz": 2.99}, "N3": {"Vzz_1e21_V_per_m2": -7.71, "asymmetry": 0.4, "Vzz_axis": "towards a neighbouring C", "isotope": "14N", "quadrupole_coupling_size_MHz": 3.81, "highest_NQR_line_MHz": 3.24}}}, "structure": {"cell": {"a": 5.607, "b": 3.606, "c": 10.168, "beta": 97.26}, "sites": [["C", "2a", 0, 0.0751, 0], ["C", "2a", 0.3305, 0.1528, 0.4378], ["C", "2a", 0.3392, 0.1623, 0.5739], ["C", "2a", 0.5269, 0.3008, 0.6656], ["H", "2a", 0.056, 0.0358, 0.794], ["H", "2a", 0.4568, 0.2422, 0.3726], ["H", "2a", 0.8247, 0.2023, 0.9911], ["N", "2a", 0.1142, 0.0023, 0.3933], ["N", "2a", 0.1302, 0.018, 0.6119], ["N", "2a", 0.6808, 0.4162, 0.7414]], "relaxed_in": "r²SCAN+rVV10", "starting_structure": "a measured one from the Crystallography Open Database"}, "ground_state": {"method": "r²SCAN+rVV10", "program": "dft", "energy_above_hull_meV_per_atom": 247, "magnetic_order": "none"}, "notes_on_the_results": {"notes": ["By Löwdin's projections, N1's p orbital along the axis of Vzz holds 1.44 electrons, and the two across it 1.26 each on average; N2's p orbital along the axis of Vzz holds 1.55 electrons, and the two across it 1.17 each on average; N3's p orbital along the axis of Vzz holds 1.49 electrons, and the two across it 1.12 each on average. These counts move charge from anions to cations, so they compare only between sites with like neighbours, and to about 0.03 electron. In our tests such counts followed large changes of a gradient, but not always those of about 10%.", "Where the asymmetry is near 1, Vzz's sign and axis say little.", "The remaining notes are on the crystal's structure and ground state.", "Its volume ends 5% smaller than in the measured structure from which it began. The calculation leaves out thermal and zero-point expansion."]}, "run_times": {"this_property": ["r²SCAN+rVV10 single point with electric field gradients (20 atoms, 180 k-points): 10 s on 16 vCPUs (AMD EPYC).", "r²SCAN+rVV10 single point (20 atoms, 180 k-points): 8 s on 16 vCPUs (AMD EPYC).", "Together these used 4.8 vCPU-minutes."]}}